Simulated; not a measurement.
{"formula": "Mn3Ni3As2P", "space_group": "P-62m", "property": "Bader charges", "method": {"name": "r²SCAN, with Bader's analysis of the density", "program": "our DFT code", "known_error": "In our tests on over 100 crystals, our DFT code's and VASP's mean charges of an element differed by 0.01 e in the median, and by about 0.3 e at most, in perchlorates, where our DFT code's match a calculation with all the electrons."}, "notes": ["A Bader charge is not an oxidation state: in a salt it's usually smaller, and in an alloy it also counts how the atoms share the space.", "Our own script averages the atoms' charges, and gives any maximum of the density on a bond between two like atoms of a non-metal or metalloid to those atoms.", "Electrons between the atoms, as in an electride, count as an atom's unless the density has a maximum there.", "The remaining notes are on the crystal's structure and ground state.", "r²SCAN can give a metal moments that are too large, or that the real one lacks, and can choose the wrong order.", "r²SCAN's large moments on Mn made several metals' volumes over 5% too large in our tests."], "caution": "The crystal's structure or ground state is in some doubt; see the notes after the results.", "values": {"mean_charges_e": {"Mn": 0.91, "Ni": -0.01, "As": -0.93, "P": -0.84}, "mean_basin_volumes_Å3": {"Mn": 10.8, "Ni": 11.4, "As": 18.1, "P": 15.0}}, "structure": {"cell": {"a": 6.107, "c": 3.648}, "sites": [["Mn", "3f", 0.4008, 0, 0], ["Ni", "3g", 0.7598, 0, 0.5], ["As", "2d", "1/3", "2/3", 0.5], ["P", "1a", 0, 0, 0]], "relaxed_in": "r²SCAN", "starting_structure": "a calculated one from the Open Quantum Materials Database"}, "ground_state": {"method": "r²SCAN", "program": "our DFT code", "energy_above_hull_meV_per_atom": 15, "magnetic_order": "antiferromagnetic"}, "notes_on_the_results": {"notes": ["The remaining notes are on the crystal's structure and ground state.", "A non-collinear magnetic order, of which none was calculated, is likely to be lower."]}, "run_times": {"this_property": ["Our DFT code, r²SCAN single point with Bader charges (18 atoms, 360 k-points, spin-polarised): 2.1 min on 16 vCPUs (AMD EPYC)."]}}